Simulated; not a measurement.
{"formula": "LiVO2(TeO3)", "space_group": "P2_12_12_1", "property": "point defect", "of": {"defect": "V on Te's site"}, "method": {"name": "r²SCAN supercell at one k-point, searched from several starting structures in PBEsol, relaxed in VASP, given its energies by single points in our DFT code, corrected for its size, and set against HSE06's band edges", "program": "VASP 6.6.1 for the supercells' structures, with our DFT code for their energies, our DFT code for the band edges and the permittivity, and pydefect 0.10.1 for the correction", "known_error": "This sort of defect wasn't checked systematically, but donors' levels deeper than 0.1 eV were 0.4 eV from measured ones on average, and anion vacancies' 0.6 eV; formation energies were 0.5 eV off for Schottky and Frenkel pairs, nearly all in halides, and a like calculation of neutral oxygen vacancies was 0.8 eV off. All those tests but the oxygen vacancies' had VASP's energies for the supercells, and not our DFT code's. The cells weren't relaxed again in our DFT code, which would usually change the energies only slightly. A capture's relaxation and emission peak are more sensitive to that."}, "notes": ["Charges from +1 to −1 were calculated, in a supercell of 64 atoms whose images lie 9.8 Å apart. There, at one mean-value k-point, away from Γ, VASP relaxed 13 defect structures with PBEsol, and then, with r²SCAN, the best at each charge that the defect held. A relaxation stops, often at its first step in the second functional, once it is predicted to gain under 4 meV more in the first or 8 meV in the second, and that gain is counted. One that runs out of steps may have up to 50 meV left. The size correction (after Kumagai and Oba) uses a static permittivity of 11 to 21 by axis.", "Where V has a partly filled d or f shell, its levels are less sure, since r²SCAN misplaces such a shell.", "The remaining notes are on the crystal's structure and ground state.", "In a chromate or an alkali metal's vanadate, the gap in r²SCAN can be too wide, as four were by 15 to 23% in our tests."], "caution": "Some of these results are doubtful; see the notes after them.", "structure": {"cell": {"a": 5.132, "b": 8.331, "c": 9.577}, "sites": [["Li", "4a", 0.037, 0.1195, 0.0262], ["V", "4a", 0.0419, 0.4767, 0.1482], ["Te", "4a", 0.037, 0.1845, 0.6466], ["O", "4a", 0.1589, 0.508, 0.3094], ["O", "4a", 0.1647, 0.0238, 0.5312], ["O", "4a", 0.1843, 0.6758, 0.0811], ["O", "4a", 0.2156, 0.1006, 0.8077], ["O", "4a", 0.2124, 0.3244, 0.0897]], "relaxed_in": "r²SCAN", "starting_structure": "a calculated one from the Materials Project"}, "values": {"host_band_gap_eV": 4.02, "stable_charges": [1, 0, -1], "transition_levels": [{"charges": "+1/0", "above_valence_band_eV": 2.57, "below_conduction_band_eV": 1.45}, {"charges": "0/-1", "above_valence_band_eV": 2.86, "below_conduction_band_eV": 1.16}], "formation_energy_with_fermi_level_at_valence_band_top_eV": {"+1": -1.22, "0": 1.35, "-1": 4.21}, "formation_energy_with_fermi_level_in_mid_gap_eV": 0.79, "growth_for_these_energies": {"favours_the_defect": "most", "chemical_potentials_from_elements_at_0_K_eV": {"V": -4.85, "Te": 0.0}, "in_equilibrium_with": ["solid LiV₂O₅ from the Materials Project"]}, "opposite_growth": {"chemical_potentials_from_elements_at_0_K_eV": {"V": -6.12, "Te": -0.97}, "in_equilibrium_with": ["O₂ gas at 1000 K and 1 bar", "solid TeO₂ from the Materials Project", "solid Li₃VO₄ from the Materials Project"], "adds_to_formation_energy_eV": 0.3}, "unpaired_electrons": {"+1": 0, "0": 1, "-1": 2}, "capture_of_a_carrier": {"charge_before": 0, "captures": "hole", "zero_phonon_line_eV": 2.57, "relaxation_energy_eV": 0.76, "mean_phonon_energy_meV": 75, "huang_rhys_factor": null, "classical_barrier_to_nonradiative_capture_eV": null, "emission_peak_if_radiative_eV": 1.81, "emission_width_at_300_K_eV": 0.59}}, "ground_state": {"method": "r²SCAN", "program": "our DFT code", "energy_above_hull_meV_per_atom": 0, "magnetic_order": "none"}, "notes_on_the_results": {"notes": ["Aligned by the mean electrostatic potential, HSE06's valence-band top lies 0.52 eV below r²SCAN's, and its conduction-band bottom 0.55 eV above r²SCAN's, whose gap is 2.95 eV with the supercell's settings. These values leave out spin–orbit coupling, which hardly changes the ground state's gap. Unless it is said below, a deep level stays put while those edges move, so its depth changes by that edge's shift.", "The formation energies and levels are from single points in our DFT code with r²SCAN, at the same k-point, on the structures that VASP relaxed: the perfect cell's and the defect's at charges of +1, 0 and −1. The elements' energies are our DFT code's too, as the chemical potentials are. The structures, the spins, the orbitals that decide which states count and the relaxation that follows a capture are VASP's. So are r²SCAN's own gap and band edges above, and the energy by which the perfect crystal traps a carrier, which therefore compares only roughly with the energies here.", "At a charge of +1, it has 4 O at 1.67 to 1.83 Å, where Te had 3 O at 1.86 to 1.95 Å, and lies 0.3 Å off the site, and one O atom has moved 1.0 Å towards the defect's site. At a charge of 0, with one unpaired electron and 77% of the atoms' spin on two V, it has 4 O at 1.69 to 1.84 Å, where Te had 3 O at 1.86 to 1.95 Å, and lies 0.3 Å off the site, and one O atom has moved 0.8 Å towards the defect's site. At a charge of −1, with two unpaired electrons and 80% of the atoms' spin on two V, it has 5 O at 1.76 to 2.13 Å, where Te had 3 O at 1.86 to 1.95 Å, and lies 0.3 Å off the site, and one O atom has moved 0.8 Å towards the defect's site.", "At a charge of 0 the defect can capture a hole from the valence-band top, which frees 2.57 eV. The atoms then move, by 3.0 amu^½ Å in mass-weighted distance, and give 0.76 eV to phonons, so the emission peaks at 1.81 eV. Of that relaxation, 0.32 eV is the correction for the cell's size, mostly for the ions' polarisation beyond it. The motion and its forces are only those within the cell. By the forces that set off that motion, the phonons' mean energy is 75 meV. That makes the band 0.56 eV wide at half its height in the cold, and 0.59 eV at 300 K. The classical barrier to capture and the Huang–Rhys factor are too sensitive to the small forces that were left on the initial structure to be given. Any error in HSE06's gap passes into these energies. Stiff modes rule the phonons' mean energy, so a Huang–Rhys factor made from it would be a lower bound. This isn't the light of a transition within V's own d or f shells, which wasn't calculated. The hole is taken from its band's edge, though by this method it first traps itself in this crystal, by 0.71 eV, which would lower the zero-phonon line by as much. In our tests in GaN, this method's emission peaks were 0.15 to 0.9 eV too low.", "O₂ is taken as no richer than at 1000 K and 1 bar, and all else is at 0 K. With the Fermi level less than 1.22 eV above the valence-band top its energy is below zero, so it would form until it had pushed the Fermi level back.", "By this method, the last electron at a charge of −1 is bound hardly more deeply, if at all, than one that traps itself in the perfect crystal, which gains 1.10 eV with its self-interaction avoided. So it may belong or pass to the host, and that charge may not be stable. Only the nearest neighbours are listed, so longer bonds may be left out. In such a compound of V, HSE06's gap may be too wide as well as too narrow, and the levels' depths err with it. The edges' error also passes into the formation energies of charged states, and of those with a shallow or localised carrier.", "The remaining notes are on the crystal's structure and ground state.", "Learned potentials relaxed some other structures of this formula and put them higher, and DFT didn't calculate them, so one may still be lower."]}, "run_times": {"this_property": ["Our DFT code, r²SCAN single point (32 atoms, 24 k-points): 14 s on 4 vCPUs (Intel Xeon).", "Our DFT code, HSE06 single point (32 atoms, 45 k-points): 3.2 min on 16 vCPUs (Intel Xeon).", "Our DFT code, r²SCAN single point with band energies (32 atoms, 54 k-points, bands at 4 k-points): 7 s on 16 vCPUs (AMD EPYC).", "Our DFT code, r²SCAN DFPT Γ-point phonons, permittivity and Born charges with their ground state (32 atoms, 24 k-points, further k-points of its own for the field's response): 2.3 min on 16 vCPUs (Intel Xeon).", "pydefect, finite-size charge corrections, 13 runs: 2 to 4 s each on 4 vCPUs (AMD EPYC), summing to 37 s.", "Our DFT code, r²SCAN single point, 4 runs (64 atoms, 1 k-point): from 15 s to 94 s (spin-polarised) on 4 vCPUs (Intel Xeon), summing to 2.5 min.", "Its runs, timed or not, include those on the perfect crystal, and any on an element, but not those behind its hull of competing phases."]}}